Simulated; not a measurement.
{"formula": "Mn3(P2O7)2", "space_group": "P-1", "property": "effective masses", "method": {"name": "r²SCAN+U without spin–orbit coupling or phonons, as the bare bands' conductivity masses, averaged over each edge's carriers at 300 K", "program": "The DFT code and BoltzTraP2 26.3.1", "known_error": "Our tests don't cover masses that fail their checks, or that are from a gap under 0.1 eV."}, "notes": ["Carrier masses, by BoltzTraP2 on the DFT code's bands in r²SCAN+U without spin–orbit coupling, whose gap is 0.08 eV. They are averaged over the carriers in all of a band edge's valleys at 300 K, with one relaxation time. Below, k is in the reciprocal axes of the conventional cell. The figures in these notes are only a guide, and aren't given as values.", "Values are capped at 50 mₑ. A heavier mass is only rough, and the interpolation's noise can make it far too light.", "These masses can depend strongly on the U, and with the same U two codes differed by a quarter in one of our tests. Real carriers in such a crystal may hop as small polarons, which are left out.", "The remaining notes are on the crystal's structure and ground state.", "In our tests on oxides, the gap in r²SCAN with a U missed measured ones by 0.5 eV on average, and was about as often too wide as too narrow.", "r²SCAN+U can choose the wrong magnetic order, or give one to a crystal that really has none."], "caution": "Some of these results are doubtful; see the notes after them.", "structure": {"cell": {"a": 5.995, "b": 6.58, "c": 7.564, "alpha": 79.73, "beta": 73.62, "gamma": 74.79}, "sites": [["Mn", "1a", 0, 0, 0], ["Mn", "2i", 0.2467, 0.4675, 0.3378], ["P", "2i", 0.212, 0.6982, 0.6875], ["P", "2i", 0.3661, 0.3031, 0.9309], ["O", "2i", 0.061, 0.9019, 0.7644], ["O", "2i", 0.0811, 0.6141, 0.5734], ["O", "2i", 0.2161, 0.5353, 0.8713], ["O", "2i", 0.2458, 0.1468, 0.8872], ["O", "2i", 0.3367, 0.2964, 0.1358], ["O", "2i", 0.3771, 0.7165, 0.18], ["O", "2i", 0.46, 0.7008, 0.5747]], "relaxed_in": "r²SCAN+U (U = 1.7 eV on Mn)", "starting_structure": "a calculated one from the Materials Project"}, "values": {"electron_mass_mₑ": null, "hole_mass_mₑ": null}, "ground_state": {"method": "r²SCAN+U", "program": "dft", "energy_above_hull_meV_per_atom": 60, "magnetic_order": "ferromagnetic", "kind_of_order_is_decided_in_this_method": false}, "notes_on_the_results": {"notes": ["Electrons, whose edge lies at the zone-boundary point k = (0, 0.5, 0.5): 0.53 mₑ at 9° from [10−1], 2.64 at 4° from [101] and 190 normal to the ac plane, with a harmonic mean of 1.32. Their density-of-states mass, that of one band with both spins which would hold as many carriers as all their valleys do, is 2.04 mₑ. At the edge's own wavevector, the next band of its spin lies 0.74 eV higher. Among the states within 0.1 eV of the edge, that vertical distance falls to about 0.61 eV. The other spin's edge lies about 2.26 eV higher.", "Holes, whose edge lies at the zone-boundary point k = (0.5, 0.5, 0): 0.87 mₑ at 2° from [10−1], 3.34 at 13° from [101] and 65 at 4° from the normal to the ac plane, with a harmonic mean of 2.05. Their density-of-states mass, that of one band with both spins which would hold as many carriers as all their valleys do, is 2.53 mₑ. At the edge's own wavevector, the next band of its spin lies 1.13 eV lower. Among the states within 0.1 eV of the edge, that vertical distance falls to about 1.03 eV. The other spin's edge lies about 1.61 eV lower.", "With a gap under 0.1 eV the masses are unsure, since a slight error in the levels could close it, or change a light mass greatly.", "The remaining notes are on the crystal's structure and ground state.", "Another structure of this formula, one from the Materials Project in space group P2_1/c, lies 36 meV per atom below the crystal.", "The magnetic order is undecided, since the lowest states are too close to rank with confidence.", "The gap depends on the order: in r²SCAN+U and on the same k-points, another state, with opposed spins and no net moment, has a gap of 0.27 eV."]}, "run_times": {"this_property": ["r²SCAN+U single point with band energies, 5 runs (21 atoms, 384 k-points, spin-polarised): from 56 s to 96 s (both of those: bands at 320 k-points) on 16 vCPUs (AMD EPYC), summing to 6.4 min.", "BoltzTraP2, band interpolation and Boltzmann transport (21 atoms, 2 bands, 628 irreducible k-points): 8 s on 4 vCPUs (Intel Xeon).", "Together these used 1.7 vCPU-hours."]}}